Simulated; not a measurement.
{"formula": "Rb2LiAlBi2", "space_group": "Ibam", "property": "refractive index and optical absorption", "method": {"name": "r²SCAN with spin–orbit coupling, by independent particles, with the shift that would give HSE06's gap without the coupling, and without excitons, local fields or phonons", "program": "dft", "known_error": "In our tests it missed 15 measured gaps of compounds of Tl, Pb or Bi by 0.4 eV on average, mostly too low, and eight refractive indices were 4% too high."}, "notes": ["Each transition is smeared by 0.1 eV, which limits how well an onset is placed.", "The remaining notes are on the crystal's structure and ground state.", "The ground state's two gaps alone don't show whether spin–orbit coupling has inverted the bands.", "Without spin–orbit coupling, the gap in r²SCAN+rVV10 of a compound of Pb, Bi or Po can be far wider than the real one, as it is in PbTe and Bi₂Te₃.", "With spin–orbit coupling a gap in r²SCAN+rVV10 is usually too narrow, unless the bands are inverted, so it needn't be nearer the real one than the gap without."], "caution": "Some of these results are doubtful; see the notes after them.", "structure": {"cell": {"a": 6.965, "b": 16.6, "c": 6.958}, "sites": [["Rb", "8j", 0.2332, 0.17, 0], ["Li", "4a", 0, 0, 0.25], ["Al", "4b", 0.5, 0, 0.25], ["Bi", "8j", 0.2282, 0.4065, 0]], "relaxed_in": "r²SCAN+rVV10", "starting_structure": "a calculated one, made by putting other elements into a structure from the Materials Project or the Crystallography Open Database and relaxing it with the learned potential PET-OMat"}, "values": {"refractive_index_at_long_wavelengths": 3.11, "electronic_permittivity": 9.69, "refractive_index_at_589_nm": 3.52, "refractive_index_at_589_nm_by_polarisation": {"along a": 3.36, "along b": 3.41, "along c": 3.78}, "birefringence_at_long_wavelengths": 0.35, "birefringence_at_589_nm": 0.421, "abbe_number": null, "onset_of_direct_absorption_at_1_per_μm_eV": 0.66, "onset_above_band_gap_eV": 0.04, "onset_of_direct_absorption_at_10_per_μm_eV": 1.68, "direct_absorption_at_589_nm_per_μm": 25, "efficiency_of_an_ideal_solar_cell_0.5_μm_thick_by_direct_absorption_percent": 16.4}, "ground_state": {"method": "r²SCAN+rVV10", "program": "dft", "energy_above_hull_meV_per_atom": 0, "magnetic_order": "none"}, "notes_on_the_results": {"notes": ["Every transition is moved up by 0.07 eV, which without the coupling would make the least direct gap 1.18 eV, as in HSE06. The coupling narrows r²SCAN's least direct gap by 0.52 eV, to 0.59 eV, which the shift makes 0.66 eV. It narrows r²SCAN's band gap by 0.53 eV, and the same change turns the 1.15 eV in HSE06 into 0.62 eV.", "Some polarisation reaches 1 per μm at 0.66 eV, but from 0.75 to 0.93 eV none does, and only at 1.06 eV do they all. By axis, it is first reached at 0.66 eV along a, 0.93 eV along b and 0.66 eV along c.", "Up to 8 eV, the mean ε₂, smoothed, has peaks of 8.2 at 2.2 eV and 12 at 3.4 eV.", "Light of 589 nm lies above the direct gap, so the index there is the real part of a complex one, which we haven't tested and which can change fast with the wavelength. The mean index doesn't rise from 656 nm to 486, where it is 3.48 and 3.26, so it has no Abbe number.", "Sunlight (AM1.5G) offers 61.6 mA/cm² above the band gap of 0.62 eV, of which a film 500 nm thick on a mirror, with no reflection at its front, absorbs 52.0. With only the radiative loss of a perfect absorber with that gap, a film's efficiency would be 16.4%.", "Without the coupling, by the same functional and shift, absorption would reach 1 per μm at 1.21 eV, which is 0.06 eV above its band gap of 1.15 eV; the spread between polarisations would be 0.37 eV; at 589 nm the absorption would be 13 per μm and the index 3.83; a film's efficiency would be 26.3%.", "A weaker band lies below the main absorption, and the onset at 1 per μm may be either's."]}, "run_times": {"this_property": ["r²SCAN single point, 2 runs (12 atoms): 8 s (32 k-points) and 10 s (120 k-points) on 4 vCPUs (Intel Xeon).", "r²SCAN single point with band energies (12 atoms, 32 k-points, bands at 60 k-points): 8 s on 16 vCPUs (Intel Xeon).", "r²SCAN single point with band energies, 2 runs (12 atoms, 32 k-points): 12 s (bands at 15 k-points) and 13 s (bands at 29 k-points) on 4 vCPUs (Intel Xeon).", "HSE06 single point with band energies (12 atoms, 48 k-points, bands at 4 k-points): 16 min on 16 vCPUs (AMD EPYC).", "r²SCAN+SOC single point with band energies (12 atoms, 32 k-points, with a search for the band edges): 2.7 min on 16 vCPUs (AMD EPYC).", "r²SCAN+SOC ground state and band symmetries (12 atoms, 4×4×4 k-mesh): 51 s on 16 vCPUs (AMD EPYC).", "r²SCAN+SOC single point with independent-particle optics (12 atoms, 64 k-points, 512-point k-mesh for the optics, 140 empty bands): 14 min on 16 vCPUs (AMD EPYC).", "r²SCAN single point with independent-particle optics (12 atoms, 64 k-points, 512-point k-mesh for the optics, 70 empty bands): 54 s on 16 vCPUs (AMD EPYC).", "r²SCAN single point with independent-particle optics (12 atoms, 48 k-points, 70 empty bands): 4.1 min on 4 vCPUs (AMD EPYC).", "Together these used 9.7 vCPU-hours."]}}